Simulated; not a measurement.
{"property": "adsorption energy", "adsorbate": "aniline", "adsorbate_name": "aniline", "adsorbate_formula": "C6H7N", "surface": "bare Ru(10-10)", "definition": "The energy of the slab with one adsorbate, less those of the relaxed clean slab and the free adsorbate, so that a negative one means binding. It has no zero-point, thermal or spin–orbit term.", "method": "Plane-wave PAW DFT, with a dipole correction and Gaussian smearing of 0.2 eV, extrapolated to none. r²SCAN+rVV10 relaxed the slabs at a cutoff of 570 eV with a Γ-centred 3×3 mesh. rev-vdW-DF2 and vdW-DF2 each relaxed the lowest structure and its references again, with no search of its own (so a looser form may be lower in it) and with the slab scaled to its own lattice, at 510 eV (570 for vdW-DF2). The free adsorbate is in a box, at Γ with 0.01 eV of smearing, relaxed from a conformer that the learned potential OrbMol chose. The DFT code's cutoffs are the middle of a smooth edge, and its single points have its search for lower electronic states. The slab's runs have no spin, though r²SCAN+rVV10 would lower the clean one's free energy at this smearing by 0.22 eV by making it magnetic, which is probably an artefact.", "slab": "The slab was cut from the bulk crystal, with 8 atomic layers. The lowest 4 are held at the bulk's places. Its cell has 64 Ru, and one adsorbate on one side, which is 1.09 per nm².", "search": "The learned potential PET-MAD with D3 and another learned potential proposed poses from 240 starts and 64 further moves. DFT took a few steps in 10 trials, and went on to relax 4. The search was for the whole molecule, and didn't look for its reactions, whose products may lie much lower. Starts were put in contact, so a barrier may lie between the gas and a structure here.", "known_errors": "Against 16 measured energies of NH₃ and small organic molecules on Cu, Ag, Au and Pt, r²SCAN+rVV10 failed our check. It missed them by 0.22 eV on average (31% of their mean), always binding too strongly, and changes between like cases by 0.22 eV (42%). The other methods' errors in the energies were 11% in rev-vdW-DF2, 34% in vdW-DF2 and 55% in RPBE (4 cases). Against the RPA on its own structures, on Cu, Ru, Mo and TiN, r²SCAN+rVV10 bound molecules more strongly by 0.42 eV on average (44%, in 38 cases), and atoms and radicals by 0.45 eV (12%, in 17). rev-vdW-DF2 did so by 21% and 13%. In 70 random cases, two searches that were at least as thorough as this one differed by over 0.05 eV in five (by up to 1.2 eV, or about 50%), and in a sixth only one of them found a minimum with the molecule whole. So a lower structure is missed in a few per cent or more. In 25 cases, 1.3 to 2 times the area moved the energy by 0.02 eV on average (1%), and 0.19 at most. On ten metallic faces two more held layers moved CO's and O's energies by 0.06 eV on average (2%), and by 0.13 at most.", "adsorption_energy_eV": {"r²SCAN+rVV10": -3.29, "rev-vdW-DF2": -2.94, "vdW-DF2": -1.33}, "agreement": "The 3 functionals agree on the sign. They span 1.96 eV, or 60% of r²SCAN+rVV10's value.", "log10_of_the_desorption_rate_per_s": {"about": "Only an estimate, which takes the binding energy for the barrier. Its prefactor of 1e16 per second is assumed, and could be off by two or three powers of ten. Each 0.1 eV of error in the energy is about another, and r²SCAN+rVV10 mostly binds too strongly, so the true rate is probably higher, and may lie outside the range. A reaction may come first.", "150 °C": {"r²SCAN+rVV10": -23, "range_over_the_functionals": [-23, 0]}, "300 °C": {"r²SCAN+rVV10": -13, "range_over_the_functionals": [-13, 4]}}, "in_r²SCAN+rVV10": {"geometry": {"about": "A bond here is a distance within 0.4 Å of the sum of two covalent radii, or 0.3 Å with H.", "binding": "5 of its C are each bonded to 1 Ru of the surface; its N is bonded to 1 Ru of the surface; 1 of its C is bonded to 2 Ru of the surface.", "bonds_to_the_surface": {"adsorbate C (which had bonds to 2 C and 1 H) to surface Ru": {"ang": [2.14, 2.15, 2.18, 2.23, 2.32, 2.6], "bond_index_ICOBI": [0.43, 0.41, 0.42, 0.39, 0.29, 0.12]}, "adsorbate N (which had bonds to 1 C and 2 H) to surface Ru": {"ang": [2.15], "bond_index_ICOBI": [0.34]}, "adsorbate C (which had bonds to 2 C and 1 N) to surface Ru": {"ang": [2.41], "bond_index_ICOBI": [0.24]}}, "height_of_its_lowest_C_over_the_outermost_Ru_ang": 1.62, "its_most_changed_bonds_free_and_adsorbed_ang": {"C–C": [[1.386, 1.47], [1.39, 1.452], [1.399, 1.45], [1.386, 1.434]], "C–N": [[1.39, 1.434]], "C–H": [[1.085, 1.116], [1.082, 1.084], [1.085, 1.086], [1.084, 1.085]]}, "largest_move_in_the_slab_but_for_H_ang": {"Ru": 0.12}, "shortest_distance_to_its_periodic_images_ang": 4.6}, "parts_of_the_energy_eV": {"straining_the_slab": 0.32, "straining_the_adsorbate": 1.26, "between_its_periodic_images_without_the_slab": 0.02, "joining_the_two_in_those_shapes": -4.89}, "rVV10's_term_within_the_whole_eV": -0.86, "bader_charges_e": {"net_on_the_adsorbate's_atoms": -0.43, "at_its_closest_bonds_before_and_after": {"adsorbate N (which had bonds to 1 C and 2 H)": [-1.15, -1.11], "adsorbate C (which had bonds to 2 C and 1 N)": [0.42, 0.27], "adsorbate C (which had bonds to 2 C and 1 H)": [-0.01, -0.12], "surface Ru": [-0.06, 0.14]}}, "dipole_of_the_free_adsorbate_debye": 1.7, "work_function_clean_and_covered_eV": [4.83, 3.44], "d_band_centre_of_the_clean_site_from_the_fermi_level_eV": {"Ru": -1.62}, "other_relaxed_structures": [{"binding": "4 of its C are each bonded to 1 Ru of the surface; its N is bonded to 1 Ru of the surface; 2 of its C are each bonded to 2 Ru of the surface.", "closest_bonds": ["adsorbate C (which had bonds to 2 C and 1 H) to surface Ru, 2.10 Å", "adsorbate C (which had bonds to 2 C and 1 H) to surface Ru, 2.12 Å"], "energy_from_the_same_zero_eV": -3.27}, {"binding": "5 of its C are each bonded to 1 Ru of the surface.", "closest_bonds": ["adsorbate C (which had bonds to 2 C and 1 H) to surface Ru, 2.15 Å", "adsorbate C (which had bonds to 2 C and 1 H) to surface Ru, 2.15 Å"], "energy_from_the_same_zero_eV": -3.07}], "structure": {"about": "In Å, from the slab's nearest atom, with z along the outward normal.", "cell_ang": [[10.788, 0.0, 0.0], [-5.394, 8.504, 0.0], [0.0, 0.0, 29.0]], "adsorbate": ["N -2.80 3.44 1.95", "C -2.08 2.21 1.72", "C -0.67 2.30 1.59", "C 0.13 1.10 1.84", "C -0.52 -0.16 2.11", "C -1.97 -0.24 2.12", "C -2.75 0.96 1.97", "H -2.33 4.05 2.61", "H -3.75 3.26 2.25", "H -0.21 3.27 1.90", "H 1.14 1.26 2.18", "H 0.04 -0.94 2.60", "H -2.43 -1.10 2.58", "H -3.75 1.01 2.41"], "nearest_atoms_of_the_slab": ["Ru 0.00 0.00 0.00", "Ru -2.81 4.32 -0.01", "Ru -0.01 4.24 -0.01", "Ru -2.79 -0.02 0.05", "Ru -1.42 2.15 -0.60", "Ru 2.69 -0.02 -0.07", "Ru 1.34 2.12 -0.77", "Ru -5.49 4.27 -0.08", "Ru -5.48 -0.01 -0.06", "Ru -4.14 2.13 -0.77", "Ru -1.41 -2.15 -0.74", "Ru 2.65 4.27 -0.06", "Ru 1.28 -2.13 -0.74", "Ru -4.10 -2.12 -0.72"]}}, "as_the_other_functionals_relaxed_it": {"rev-vdW-DF2": {"lattice_longer_by_percent": 0.5, "bond_from_its_C_to_Ru_ang": 2.15}, "vdW-DF2": {"lattice_longer_by_percent": 3.6, "binding": "4 of its C are each bonded to 1 Ru of the surface; its N is bonded to 1 Ru of the surface.", "bond_from_its_C_to_Ru_ang": 2.31}}, "orbital_levels_from_the_vacuum_eV": {"about": "An empty level within 1.2 eV of the vacuum is left out.", "r²SCAN+rVV10": {"free_adsorbate": {"highest_filled": -5.13}}}, "runs_below": "They are those on the slab with its adsorbate, and any that ran out of memory. The references' had like inputs, and are left out with their warnings. The first steps were stopped after six on purpose, which the DFT code can call a failure.", "run_times": ["relaxations with a learned potential, and not DFT (78 atoms): 23 s on one shared H100.", "search for poses with the learned potential PET-MAD-S 1.6.0 and D3 (78 atoms): 1,110 s on 16 vCPUs (AMD EPYC).", "r²SCAN+rVV10 first steps from several poses in the DFT code, 3 runs (78 atoms): 745 to 7,068 s each on 8 vCPUs (AMD EPYC, Intel Xeon).", "r²SCAN+rVV10 relaxation (78 atoms): 335 s on 8 vCPUs (AMD EPYC).", "run in the DFT code that needed more memory: 490 s on 8 vCPUs (AMD EPYC).", "r²SCAN+rVV10 single point (78 atoms): 619 s on 16 vCPUs (Intel Xeon).", "r²SCAN+rVV10 single point, 2 runs (78 atoms): 450 to 1,007 s each on 8 vCPUs (AMD EPYC, Intel Xeon).", "rev-vdW-DF2 relaxation (78 atoms): 222 s on 8 vCPUs (AMD EPYC).", "rev-vdW-DF2 single point (78 atoms): 258 s on 8 vCPUs (Intel Xeon).", "vdW-DF2 relaxation (78 atoms): 1,047 s on 8 vCPUs (Intel Xeon).", "vdW-DF2 single point (78 atoms): 225 s on 8 vCPUs (Intel Xeon)."]}